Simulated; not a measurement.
{"formula": "LaZr", "space_group": "Pbcm", "property": "optical response and colour of a metal", "method": {"name": "r²SCAN", "program": "dft", "known_error": "In our tests on 21 metals, its reflectance near 633 nm missed the measured one by 4 percentage points in the median, but by 19 to 28 in copper, TiN and AuAl₂, and in an earlier test by 38 in VN."}, "notes": ["The spectrum is that of independent particles, without local fields or spin–orbit coupling. The free electrons' damping isn't calculated, but taken as 0.1 eV. The transitions between bands are smeared by 0.1 eV, and their lifetimes, which would smooth peaks and dips, are left out.", "A reflectance is a flat surface's at normal incidence, and the colour is that of its mirror reflection in daylight. They and ε are means over polarisations. The film is free-standing and has that mean ε, and the sunlight is AM1.5G. The sphere is far smaller than the wavelength, and a value for a range is a mean over photon energy.", "r²SCAN misplaces the f levels of La, so the transitions from or to them are unreliable.", "The lowest plasmon is taken as the first energy at which ε₁ rises through zero with an ε₂ under 2, or under 5 if that zero is sharp. The strongest peak of energy loss can lie far higher. Over 8 eV ε₁ often grazes zero, so the plasmon can be many eV wide, and another zero could have counted. Its energy hasn't been tested against measurement."], "structure": {"cell": {"a": 8.092, "b": 5.682, "c": 5.364}, "sites": [["La", "4d", 0.1653, 0.0294, 0.25], ["Zr", "4d", 0.4181, 0.5877, 0.25]], "relaxed_in": "r²SCAN", "starting_structure": "a calculated one from the Open Quantum Materials Database"}, "values": {"unscreened_plasma_energy_of_free_electrons_eV": 2.84, "least_unscreened_plasma_energy_over_polarisations_eV": 2.56, "polarisation_of_plasmon_and_onset": "along c", "lowest_plasmon_eV": 10.3, "interband_onset_eV": null, "reflectance_percent": {"450 nm": 64, "550 nm": 64, "633 nm": 65, "650 nm": 65}, "permittivity_at_633_nm": {"ε1": -9.1, "ε2": 27}, "interband_ε2": {"0.5 eV": 86, "0.75 eV": 70, "1 eV": 60, "1.25 eV": 43, "1.5 eV": 37, "2 eV": 26, "3 eV": 13, "5 eV": 4.9}, "plasmonic_quality_−ε1/ε2_at_633_nm": 0.33, "colour_CIELAB": {"L*": 84, "a*": 1, "b*": 0, "C*": 1}, "sunlight_absorbed_by_an_opaque_piece_percent": 33, "daylight_through_a_10_nm_film_percent": 18, "width_of_hyperbolic_range_eV": 0.0, "absorption_of_a_small_sphere_in_water_um2_per_um3": {"400 to 700 nm": 13, "700 to 1350 nm": 3.6}, "mean_interband_ε2_from_800_to_2500_nm": 57}, "ground_state": {"method": "r²SCAN", "program": "dft", "energy_above_hull_meV_per_atom": 107, "magnetic_order": "none"}, "notes_on_the_results": {"notes": ["The free electrons' plasma energy is 2.84 eV (2.6 along a, 2.7 along b and 3.2 along c). The plasmon is given for light polarised along c, where the crystal conducts best. That polarisation's ε₁ first rises through zero at 0.36 eV, but with an ε₂ of 133 that is too damped to count as a plasmon. The lowest zero that is sharp, or has little loss, is the plasmon at 10.30 eV.", "For light polarised along c, the ε₂ of the transitions between bands is already over 1 at 0.3 eV, the lowest energy that is looked at, so no onset is given. A clear window, in which it stays under 1 just above the plasmon, is looked for only where the plasmon lies under 5 eV.", "At 633 nm, depending on the polarisation, it reflects 62% along a, 67% along b and 66% along c, a contrast of 5 points.", "The absorption of a small sphere of it in water has no strong, clear peak between 0.5 and 5 eV, but rises to 108 μm² per μm³ by 5 eV. The sphere's plasmon needs ε₁ near −3.5 and a small ε₂.", "From 0.46 eV to 0.96 eV, ε₁ is negative for one polarisation and positive for another, and that is the widest of several such stretches. But to count as hyperbolic it has to be larger in size than ε₂ in both, and no such range is 0.05 eV wide. Within that stretch it comes nearest at 0.80 eV, where ε is 19 + 70i along a, 9.5 + 74i along b and −10 + 68i along c."]}, "run_times": {"this_property": ["r²SCAN single point with independent-particle optics (8 atoms, 240 k-points, 120-point k-mesh for the optics, 183 bands, k·p interpolation between the k-points): 4.6 min on 4 vCPUs (Intel Xeon)."]}}